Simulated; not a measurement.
{"formula": "GaAlO3", "space_group": "R32", "property": "a calculation that gave no result", "of": {"calculation": "a search for hops in a learned potential", "settings": {"ion": "O", "by": "interstitial"}}, "method": {"name": "a search for hops in a learned potential, for the crystal as relaxed in r²SCAN", "program": "UPET 0.3.1, and the DFT code"}, "notes": ["The remaining notes are on the crystal's structure and ground state.", "The gap in r²SCAN is typically 20 to 30% too narrow, by our tests."], "structure": {"cell": {"a": 4.876, "c": 13.212}, "sites": [["Ga", "6c", 0, 0, 0.1043], ["Al", "6c", 0, 0, 0.3971], ["O", "9d", 0.3165, 0, 0], ["O", "9e", 0.7055, 0, 0.5]], "relaxed_in": "r²SCAN", "starting_structure": "an ordered model of a disordered alloy, made by putting other elements into a structure from the Materials Project or the Crystallography Open Database and relaxing it with the learned potential PET-OMat"}, "ground_state": {"method": "r²SCAN", "program": "dft", "energy_above_hull_meV_per_atom": 20, "magnetic_order": "none"}, "notes_on_the_results": {"notes": ["No barrier is given for interstitial O, since the search in the learned potential failed to reach the saddle of a hop that may decide the barrier, and a second search, in PET-OMat, gave no sound path either. So DFT had no sound path to calculate. The search ran in the learned potential PET-MAD, in a supercell of 80 atoms that repeats every 9.8 Å, with the crystal's lattice held. The interstitial and its saddles were then relaxed again in a cell of 320 atoms (14.3 Å), whose energies are given. The potential has no notion of charge. The interstitial can rest in several forms. Form A is at (0.26, 0.07, 0.30), with 1 Al at 1.82 Å, 1 Ga at 2.05 Å and 1 O at 1.45 Å. Form B, which is 0.19 eV higher, is at (0.21, 0.29, 0.21), with 1 Al at 1.90 Å, 2 Ga at 1.96 to 2.26 Å and 1 O at 1.48 Å. Energies are counted from the interstitial's lowest form. The interstitial's lowest hops are one from form A to form B, in which 2 atoms move together, by 2.54 and 2.08 Å, with its saddle at 0.94 eV; one from form A to form A, of 2.54 Å, at 0.95 eV; one from form A to form B, in which 2 atoms move, but not in step, by 2.78 and 0.75 Å, at 0.95 eV; one from form A to form A, of 2.31 Å, at 1.18 eV; one from form A to form B, of 2.08 Å, at 1.18 eV. Of 40 candidate hops, 15 were followed to a saddle. As the potential relaxes them, without DFT, the hops that it followed to a saddle cross the crystal in the ab plane at 0.95 eV, which is at best an upper limit. That figure doesn't count as a value. Halfway along, and roughly relaxed by the potential in the smaller cell, 2 hops whose saddles weren't reached lie at 0.01 eV and 0.14 eV. The search broke down there, so that is no result. One of their bands had its highest image at 20.04 eV when given up, which is no result either. The search was then repeated with PET-OMat as the potential. As the potential relaxes them, without DFT, the hops that it followed to a saddle cross the crystal along a, or along a like direction in a separate row at 1.04 eV, which is at best an upper limit. That figure doesn't count as a value. Halfway along, and roughly relaxed by the potential in the smaller cell, 2 hops whose saddles weren't reached lie at 0.00 eV and 0.19 eV (though its saddle is probably over 0.26). The search broke down there, so that is no result. One of their bands had its highest image at 20.95 eV when given up, which is no result either. Every barrier, place, length and energy here, but the perfect crystal's, comes from structures that the learned potential relaxed and DFT didn't. Fixed settings of the search for hops, unless a run says otherwise: BFGS relaxes the defect's forms to 0.015 eV/Å or for 150 steps, whichever comes first. Each hop is first relaxed halfway along, in up to 5 of the roomiest ways past the atoms in between. Only hops that may bear on a barrier, and a few more, get a band, by one of those ways. Another way gets one only if its middle lies below that band's top, so a lower way can be missed. A band starts with 5 to 9 images between its ends, and has springs of 1 eV/Å² and the improved tangent. FIRE moves it to 0.3 eV/Å or for 25 steps, and then, with its top image climbing and looser limits for the others, to 0.04 eV/Å or for 80 steps. A band that passes a resting place is split there. A top image that hasn't settled is then moved on its own, by BFGS. A hop is given up if its ends relax to other places, if over 0.12 eV/Å is left on its top image, or if an atom jumps over 2.2 Å between images. In a larger cell BFGS relaxes each form and saddle to 0.01 eV/Å or for 110 steps, with a saddle kept from moving along its band. Any band still running 120 minutes into the search is stopped, and so is any relaxation at 180 minutes. Within one search, any second potential only recalculates the energies, with no atom moved, and its figures aren't given here."]}, "run_times": {"this_calculation": ["The learned potential PET-MAD, relaxations and nudged elastic bands for an interstitial's hops, then single points of the smaller cell in PET-OMat (81 atoms, at least 15 paths, minima and saddles relaxed again with 321 atoms): 2.1 h on 16 vCPUs (AMD EPYC).", "The learned potential PET-OMat, relaxations and nudged elastic bands for an interstitial's hops, then single points of the smaller cell in PET-MAD (81 atoms, at least 11 paths, minima and saddles relaxed again with 321 atoms): 36 min on 16 vCPUs (Intel Xeon).", "Together these used 43 vCPU-hours."]}}